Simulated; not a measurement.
{"formula": "Mg2Mo3O8", "space_group": "P6_3mc", "property": "barrier to an ion's migration", "of": {"ion": "Mg", "charge": 2, "mechanism": "vacancy", "path": "the easiest"}, "method": {"name": "HSE06 in a supercell, on paths from nudged elastic bands in the learned potential PET-MAD", "program": "The DFT code, with UPET 0.3.1 and ASE 3.30 for the paths", "known_error": "In our tests on 21 barriers of charged defects in insulators, nearly all of them vacancies, HSE06 missed the measured one by 0.16 eV on average and was too low in 17, where r²SCAN missed by 0.13 eV."}, "notes": ["The barrier is the least energy, above the lowest form of one isolated vacancy, at which the hops that were found join into an endless path. The energy to make the vacancy, its binding to other defects, and zero-point motion are left out.", "The potential's own figures and the size corrections come from structures that the learned potential PET-MAD relaxed and DFT didn't. The potential was trained on r²SCAN, and has no notion of charge.", "Each energy has its own size correction, for the strain between the defect and its periodic copies, which the potential finds in a cell of 234 atoms.", "HSE06 samples the supercell's whole zone with one special k-point.", "The limiting hop is that of DFT's path, and needn't be the one that sets the potential's own barrier.", "An element's sites are numbered in the order in which the structure lists them.", "The search follows a limited number of forms and hops, and can miss a lower path.", "Fixed settings of the search for hops, unless a run says otherwise: BFGS relaxes the defect's forms to 0.015 eV/Å or for 150 steps, whichever comes first. Each hop is first relaxed halfway along, in up to 5 of the roomiest ways past the atoms in between. Only hops that may bear on a barrier, and a few more, get a band, by one of those ways. Another way gets one only if its middle lies below that band's top, so a lower way can be missed. A band starts with 5 to 9 images between its ends, and has springs of 1 eV/Å² and the improved tangent. FIRE moves it to 0.3 eV/Å or for 25 steps, and then, with its top image climbing and looser limits for the others, to 0.04 eV/Å or for 80 steps. A band that passes a resting place is split there. A top image that hasn't settled is then moved on its own, by BFGS. A hop is given up if its ends relax to other places, if over 0.12 eV/Å is left on its top image, or if an atom jumps over 2.2 Å between images. In a larger cell BFGS relaxes each form and saddle to 0.01 eV/Å or for 110 steps, with a saddle kept from moving along its unstable mode, or along its band if none is found. It counts as lost there if its fastest atom's distance to one of its 4 nearest neighbours changes by over 0.3 Å. Any band still running 120 minutes into the search is stopped, and so is any relaxation at 180 minutes.", "Fixed settings of the denser bands in PET-MAD: up to 12 hops that still have no saddle, and may decide the easiest path or the barrier that was asked for, get such bands from two starts, and keep the lower. Those have 7 to 35 images between their ends, whatever number the run has set, and springs of 5 eV/Å². FIRE moves them whole for up to 250 steps, and only then do their top images climb, by BFGS. They are given up 220 minutes into the search, and in this potential the search's other two limits on time are 180 minutes longer than usual.", "Fixed settings of DFT's correction of a hop: it takes up to 10 quasi-Newton steps, which start from the potential's force constants and move no atom over 0.2 Å. They end once the next is predicted to change the energy by under 0.02 eV, or 0.06 after the last that is allowed, and that change is added. A saddle whose first forces reach 0.15 eV/Å (rms) is also tested by a step off it, if any step is left. HSE06 takes its own such steps after the semilocal functional's, from that one's geometry and force constants wherever it has settled the cell.", "The remaining notes are on the crystal's structure and ground state.", "A real form can lie above another if it is made at high pressure or temperature. DFT can also misrank two forms, as r²SCAN puts rutile above anatase, and hcp Co above bcc.", "A U works against bonds between atoms of Mo or W, and favours moments in their place. There are such bonds in this crystal, whose energy above the hull may therefore be much too high, unless the competing phases have them too.", "In our tests on oxides, the gap in r²SCAN with a U missed measured ones by 0.5 eV on average, and was about as often too wide as too narrow."], "caution": "The crystal's structure or ground state is in some doubt; see the notes after the results.", "structure": {"cell": {"a": 5.762, "c": 10.334}, "sites": [["Mg", "2b", "1/3", "2/3", 0], ["Mg", "2b", "1/3", "2/3", 0.393], ["Mo", "6c", 0.1824, 0.8176, 0.6791], ["O", "2a", 0, 0, 0.0829], ["O", "2b", "1/3", "2/3", 0.8172], ["O", "6c", 0.1691, 0.8309, 0.2714], ["O", "6c", 0.4833, 0.5167, 0.5482]], "relaxed_in": "r²SCAN+U (U = 2.7 eV on Mo)", "starting_structure": "a calculated one from the Materials Project"}, "values": {"barrier_eV": 1.11, "path_crosses_the_crystal": "in the ab plane", "hops_calculated_in_DFT": [{"between": "Mg1 and Mg2", "length_Å": 3.51, "saddle_above_the_lowest_form_eV": 1.11}, {"between": "Mg1 and Mg1", "length_Å": 5.76, "direction": "along a", "saddle_above_the_lowest_form_eV": 1.59}], "neighbours_of_the_moving_ion": {"at_the_limiting_saddle": "3 O at 1.83 to 1.89 Å", "nearest_other_atom_there": "O at 2.67 Å", "nearest_O_there_had_they_not_moved": "1.68 to 1.91 Å", "nearest_O_when_it_is_on_its_lattice_site": "6 at 2.06 to 2.19 Å"}, "size_correction_in_the_barrier_eV": -0.1, "by_the_learned_potential_alone": {"barrier_eV": 1.22, "energies_along_the_limiting_hop_without_size_correction_eV": [0.0, 0.09, 0.51, 1.06, 1.5, 1.06, 1.28, 1.55, 1.03, 0.75], "limiting_hop_bows_by_Å": 1.4}}, "ground_state": {"method": "r²SCAN+U", "program": "dft", "energy_above_hull_meV_per_atom": 126, "magnetic_order": "none"}, "notes_on_the_results": {"notes": ["The supercell has 78 atoms and repeats every 10.0 Å, with the crystal's lattice held. The vacancy is made by removing Mg²⁺, against a uniform background charge, so no polaron goes with it. The lattice is r²SCAN+U's, and HSE06's own could give another barrier. The potential has no notion of charge, so its own energies may be those of another charge.", "As the potential relaxes it, without DFT, the vacancy is lowest at Mg1. It is 0.71 eV higher at Mg2.", "In the potential, and before any correction for the cell's size, the limiting hop has a resting place on the way, 0.49 eV below the saddle.", "For comparison, r²SCAN+U by the DFT code puts the limiting saddle 1.18 eV above the same form of the vacancy, with the same correction for the cell's size, where HSE06 has 1.11.", "On the vacancy as r²SCAN+U had relaxed it, HSE06 found forces of 0.43 eV/Å (rms), and took 1 step, which moved atoms by up to 0.04 Å. On the saddle as r²SCAN+U had relaxed it, HSE06 found forces of 0.43 eV/Å (rms), and took 1 step, which moved atoms by up to 0.03 Å.", "Of 4 candidate hops, the potential has a finished band for each. With no correction for the cell's size, it has the limiting hop's top at 1.55 eV. The lowest hops that this calculation left to the potential are one from Mg1 to Mg2, of 4.06 Å along c, with its top at 2.00 eV; one from Mg2 to Mg2, of 5.76 Å along a, at 3.10 eV.", "HSE06's barrier was sought only for the easiest path. In the semilocal functional, the easiest path takes 1.18 eV, and joining hops into one network in all three directions takes 1.97 eV, by a calculation that rests partly on structures which only the potential relaxed.", "In the supercell the potential has 1.36 eV for the saddle that limits its own easiest path, and on the same structures, with no atom moved, a second potential, PET-OMat, has 1.69 eV.", "The remaining notes are on the crystal's structure and ground state.", "Another structure of this formula, one from our own calculations in space group P6_3mc too but with its atoms arranged differently, lies 58 meV per atom below the crystal."]}, "run_times": {"this_property": ["HSE06 single point, 9 runs: from 20 s (26 atoms, 18 k-points) to 51 s (77 atoms, 1 k-point, charged cell) on 16 vCPUs (AMD EPYC), summing to 6.2 min.", "r²SCAN+U single point, 13 runs: from 10 s (26 atoms, 18 k-points) to 31 s (77 atoms, 1 k-point, charged cell) on 4 vCPUs (AMD EPYC), summing to 4.9 min.", "The learned potential PET-MAD, relaxations and nudged elastic bands for a vacancy's hops, then single points of the smaller cell in PET-OMat (77 atoms, at least 4 paths, minima and saddles relaxed again with 233 atoms): 20 min on 16 vCPUs (AMD EPYC).", "The learned potential PET-MAD, finite-difference Hessian to precondition DFT's steps, 3 runs (77 atoms): 52 to 62 s each on 4 vCPUs, summing to 2.8 min.", "Together these used 7.5 vCPU-hours."]}}